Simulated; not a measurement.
{"material": "amorphous Si₃₈Al₃₇Ca₂₅ oxide", "family": "silicate glasses and oxynitrides", "design": {"base": "Al", "second": "Si", "second_percent": 38, "third": "Ca", "third_percent": 25, "fourth": null, "fourth_percent": 0, "nitrogen": 0}, "nominal_atomic_percent": {"Al": 14.42, "Ca": 9.75, "O": 61.01, "Si": 14.81}, "method": "One cell of this glass, which learned potentials quenched from the melt and DFT then relaxed. One cell's values scatter about the glass's. Springs kept the hot anions from pairing. So fast a quench leaves more disorder than a real glass has, and the composition may really crystallise or unmix. VASP then calculated the cells in r²SCAN+rVV10 at one k-point, without spin. A learned potential proposes how the ions follow a strain or a field, and directions in which it slides are pinned. That can leave one cell's modulus a fifth too high. The moduli are Voigt's averages, an upper bound. Neighbours are counted within 1.32 times the cation's usual distance to its three nearest anions, and their means are over the cations. The mean bond length averages each kind of bond's median. The formation energy is from the elements' crystals and molecules, with no correction. The electrons' responses are plain r²SCAN's. The spectrum is of independent electrons on a finer mesh, with the empty bands raised by HSE06's shift. Tauc's line is fitted where α is 30,000 to 200,000 per cm, and no gap is given where it ends well below the cells' lowest transitions. The index is at 633 nm, from ε∞ in a finite field, with that spectrum's dispersion.", "check_against_measurements": {"summary": "Against measurements on dense films and bulk glasses of oxides and oxynitrides, this method's mean error, and its root-mean-square error in a change, were: density 1% low and 5% (45 cases); Young's modulus 18% low and 21% (29 cases); index 1% high and 3% (34 cases); dielectric constant κ 3% low and 37% (76 cases); Tauc gap 13% low and 23% (31 cases, and 1 with no value). Over amorphous materials of all sorts, they were 1% high and 2% for 50 bond lengths, and 1% high and 13% for 53 coordination numbers. No formation energy or thermal conductivity was compared.", "properties": {"density": {"bar": "met", "least_change_taken_as_resolved": "12%"}, "Young's modulus": {"bar": "missed, with an error in a change of 21% (23% among films), against a bar of 11% and 64% for predicting no change", "least_change_taken_as_resolved": "26%"}, "refractive index": {"bar": "missed, with an error in a change of 4.1% among films, against a bar of 3.5% and 19% for predicting no change", "least_change_taken_as_resolved": "7%"}, "dielectric constant κ": {"bar": "missed, with an error in a change of 37% (45% among films), against a bar of 15% and 90% for predicting no change", "least_change_taken_as_resolved": "45%"}, "Tauc gap": {"bar": "missed, with an error in a change of 23%, against a bar of 9% and 39% for predicting no change", "least_change_taken_as_resolved": "26%"}, "mean bond length": {"bar": "missed, with an error in a change of 2.7% among films, against a bar of 2% and 22% for predicting no change", "least_change_taken_as_resolved": "4%"}, "mean coordination number": {"bar": "missed, with an error in a change of 13% (15% among films), against a bar of 10% and 69% for predicting no change", "least_change_taken_as_resolved": "17%"}}}, "atoms_in_the_cell": {"Al": 16, "Ca": 10, "O": 64, "Si": 15}, "density_g_per_cm3": 2.658, "youngs_modulus_gpa": 77.886, "mean_coordination": 4.512, "mean_bond_length_angstrom": 1.928, "formation_energy_ev_per_atom": -3.183, "static_dielectric_constant": 7.375, "refractive_index": 1.59, "tauc_gap_ev": 6.123, "bulk_modulus_gpa": 56.196, "shear_modulus_gpa": 30.688, "electronic_dielectric_constant": 2.491, "hse06_gap_between_levels_at_gamma_ev": 5.399, "failures": [], "structure_from_the_learned_potential": {"cubic_cell_side_angstrom": 11.265, "positions_angstrom": {"Al": [[5.601, 5.476, 3.322], [3.57, 11.117, 8.241], [0.519, 2.125, 2.485], [10.152, 0.349, 6.471], [4.152, 0.518, 11.102], [6.367, 0.718, 9.068], [5.635, 3.077, 10.675], [3.555, 9.508, 1.204], [2.784, 7.132, 6.982], [1.358, 1.399, 6.742], [5.026, 1.217, 2.164], [8.667, 4.444, 8.177], [10.614, 5.883, 4.734], [8.755, 9.874, 8.754], [3.363, 6.496, 1.507], [9.942, 5.275, 10.71]], "Ca": [[1.464, 2.437, 9.781], [8.81, 7.291, 2.402], [6.774, 10.913, 6.233], [8.592, 10.899, 3.178], [0.994, 8.287, 2.481], [5.591, 6.22, 6.933], [2.234, 5.226, 4.262], [8.908, 2.143, 0.068], [3.501, 3.445, 7.196], [0.378, 9.474, 8.037]], "O": [[7.593, 8.738, 3.618], [3.31, 5.622, 6.326], [9.69, 5.217, 3.309], [6.813, 5.981, 2.129], [11.046, 4.329, 0.445], [4.773, 2.03, 0.575], [4.628, 10.919, 1.331], [10.1, 2.463, 2.644], [2.594, 9.727, 8.694], [9.242, 8.439, 7.797], [3.337, 8.106, 2.131], [3.117, 10.658, 4.449], [1.196, 0.949, 3.523], [10.762, 2.047, 6.287], [10.909, 6.325, 9.753], [3.068, 8.412, 5.843], [1.306, 3.703, 2.543], [6.627, 1.348, 2.917], [5.936, 6.686, 4.578], [2.572, 1.868, 5.533], [5.398, 9.342, 4.852], [3.958, 9.031, 10.831], [2.51, 1.213, 8.122], [8.242, 3.19, 4.179], [9.1, 0.071, 0.969], [4.387, 10.603, 6.775], [6.407, 4.515, 11.182], [2.331, 3.91, 0.142], [0.049, 10.46, 10.93], [3.965, 5.557, 2.814], [5.695, 1.636, 7.739], [1.815, 7.725, 10.11], [7.898, 6.032, 7.706], [1.156, 7.159, 7.693], [2.444, 0.546, 10.765], [3.777, 1.614, 3.237], [1.602, 6.102, 1.445], [7.915, 3.042, 7.478], [5.593, 4.07, 6.747], [6.475, 1.904, 5.449], [9.022, 9.396, 10.406], [0.594, 6.862, 4.068], [9.911, 11.043, 8.144], [7.184, 8.102, 6.247], [7.226, 10.639, 8.433], [3.943, 6.023, 11.189], [6.872, 1.888, 10.244], [9.43, 6.801, 5.628], [0.253, 4.441, 5.284], [4.771, 0.126, 9.552], [10.118, 9.013, 1.643], [1.213, 3.178, 7.517], [8.678, 6.061, 0.41], [9.053, 4.055, 9.853], [8.222, 3.789, 1.605], [1.928, 10.232, 1.464], [8.88, 11.172, 5.372], [5.775, 3.784, 3.649], [2.13, 5.244, 9.277], [0.622, 11.078, 6.475], [0.573, 1.438, 0.848], [3.893, 7.489, 8.415], [4.243, 3.728, 9.674], [10.211, 4.549, 7.447]], "Si": [[6.752, 2.591, 4.002], [7.457, 5.108, 0.931], [9.172, 3.723, 2.973], [2.666, 0.955, 4.181], [6.476, 2.76, 6.877], [1.107, 6.556, 9.207], [3.905, 9.717, 5.5], [3.185, 8.461, 9.548], [6.559, 8.179, 4.698], [8.555, 7.305, 6.874], [9.836, 10.023, 0.369], [3.272, 4.831, 10.394], [1.227, 0.004, 0.446], [1.194, 4.561, 1.185], [11.163, 3.605, 6.628]]}}, "structure_relaxed_by_dft": {"cubic_cell_side_angstrom": 11.247, "positions_angstrom": {"Al": [[5.581, 5.475, 3.324], [3.565, 11.107, 8.237], [0.5, 2.114, 2.47], [10.127, 0.352, 6.472], [4.141, 0.544, 11.086], [6.376, 0.702, 9.079], [5.653, 3.076, 10.649], [3.569, 9.49, 1.195], [2.768, 7.109, 6.944], [1.352, 1.402, 6.736], [5.028, 1.226, 2.157], [8.652, 4.445, 8.171], [10.599, 5.875, 4.722], [8.747, 9.844, 8.749], [3.358, 6.486, 1.505], [9.922, 5.265, 10.696]], "Ca": [[1.421, 2.442, 9.765], [8.808, 7.291, 2.397], [6.751, 10.908, 6.238], [8.597, 10.858, 3.179], [1.021, 8.293, 2.531], [5.576, 6.218, 6.957], [2.226, 5.179, 4.255], [8.946, 2.142, 0.104], [3.482, 3.453, 7.194], [0.381, 9.451, 8.009]], "O": [[7.587, 8.719, 3.611], [3.295, 5.597, 6.299], [9.685, 5.216, 3.29], [6.789, 5.986, 2.13], [11.025, 4.309, 0.437], [4.78, 2.048, 0.573], [4.624, 10.914, 1.322], [10.065, 2.461, 2.616], [2.588, 9.716, 8.678], [9.254, 8.426, 7.775], [3.35, 8.093, 2.133], [3.1, 10.644, 4.439], [1.175, 0.937, 3.51], [10.725, 2.044, 6.285], [10.891, 6.304, 9.736], [3.065, 8.396, 5.821], [1.296, 3.684, 2.538], [6.626, 1.35, 2.914], [5.914, 6.678, 4.585], [2.556, 1.872, 5.515], [5.39, 9.339, 4.837], [3.964, 9.007, 10.805], [2.502, 1.22, 8.115], [8.233, 3.201, 4.189], [9.097, 0.065, 0.976], [4.374, 10.595, 6.765], [6.395, 4.537, 11.139], [2.33, 3.894, 0.14], [0.052, 10.43, 10.897], [3.946, 5.535, 2.81], [5.721, 1.616, 7.739], [1.813, 7.705, 10.083], [7.887, 6.03, 7.702], [1.148, 7.137, 7.663], [2.438, 0.565, 10.737], [3.762, 1.611, 3.216], [1.597, 6.09, 1.443], [7.922, 3.051, 7.441], [5.576, 4.067, 6.761], [6.456, 1.904, 5.444], [9.01, 9.356, 10.397], [0.617, 6.844, 4.085], [9.893, 11.033, 8.15], [7.174, 8.099, 6.246], [7.211, 10.593, 8.433], [3.933, 6.014, 11.167], [6.894, 1.88, 10.243], [9.399, 6.786, 5.599], [0.235, 4.421, 5.264], [4.765, 0.137, 9.542], [10.125, 9.004, 1.659], [1.196, 3.173, 7.505], [8.671, 6.061, 0.417], [9.032, 4.043, 9.842], [8.186, 3.791, 1.607], [1.938, 10.213, 1.447], [8.855, 11.145, 5.38], [5.768, 3.786, 3.646], [2.131, 5.222, 9.251], [0.616, 11.062, 6.463], [0.55, 1.428, 0.836], [3.876, 7.465, 8.381], [4.249, 3.711, 9.652], [10.197, 4.566, 7.443]], "Si": [[6.744, 2.591, 4.001], [7.436, 5.119, 0.927], [9.148, 3.726, 2.966], [2.65, 0.956, 4.164], [6.47, 2.759, 6.873], [1.103, 6.535, 9.182], [3.899, 9.708, 5.486], [3.185, 8.442, 9.523], [6.548, 8.17, 4.694], [8.545, 7.297, 6.861], [9.83, 9.996, 0.371], [3.274, 4.811, 10.373], [1.227, 11.245, 0.429], [1.192, 4.548, 1.18], [11.129, 3.604, 6.618]]}}, "run_times": ["melt and quench on the learned potential PET-MAD-S 1.6, 6 runs (97 to 105 atoms): 4,331 to 4,930 s each on 4 vCPUs (AMD EPYC).", "r²SCAN+rVV10 relaxation in VASP, 6 runs (97 to 105 atoms): 235 to 1,511 s each on 16 vCPUs (AMD EPYC, Intel Xeon).", "r²SCAN response to a field in VASP, 4 runs (100 to 105 atoms): 984 to 1,825 s each on 16 vCPUs (AMD EPYC, Intel Xeon).", "r²SCAN+rVV10 force constants in VASP, 4 runs (100 to 105 atoms): 489 to 940 s each on 16 vCPUs (AMD EPYC, Intel Xeon).", "r²SCAN+rVV10 elastic constants in VASP, 6 runs (97 to 105 atoms): 611 to 1,204 s each on 16 vCPUs (AMD EPYC, Intel Xeon).", "HSE06 levels in VASP, 4 runs (100 to 105 atoms): 128 to 273 s each on 16 vCPUs (AMD EPYC, Intel Xeon).", "r²SCAN optical spectrum in VASP, 4 runs (100 to 105 atoms): 610 to 697 s each on 16 vCPUs (AMD EPYC, Intel Xeon).", "r²SCAN response to a field in VASP (again, by damped steps, as the Born charges had missed their sum rule) (105 atoms): 2,657 s on 16 vCPUs (AMD EPYC)."]}